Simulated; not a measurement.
{"formula": "Ca2SnN", "space_group": "Cmcm", "property": "Bader charges", "method": {"name": "r²SCAN, with Bader's analysis of the density", "program": "our DFT code", "known_error": "In our tests on over 100 crystals, our DFT code's and VASP's mean charges of an element differed by 0.01 e in the median, and by about 0.3 e at most, in perchlorates, where our DFT code's match a calculation with all the electrons."}, "notes": ["A Bader charge is not an oxidation state: in a salt it's usually smaller, and in an alloy it also counts how the atoms share the space.", "Our own script averages the atoms' charges, and gives any maximum of the density on a bond between two like atoms of a non-metal or metalloid to those atoms.", "Electrons between the atoms, as in an electride, count as an atom's unless the density has a maximum there.", "The values leave out spin–orbit coupling."], "values": {"mean_charges_e": {"Ca": 1.38, "Sn": -0.76, "N": -2.0}, "mean_basin_volumes_Å3": {"Ca": 14.2, "Sn": 37.8, "N": 20.6}}, "structure": {"cell": {"a": 3.556, "b": 19.898, "c": 4.902}, "sites": [["Ca", "4c", 0, 0.1196, 0.25], ["Ca", "4c", 0, 0.2815, 0.25], ["Sn", "4c", 0, 0.4574, 0.25], ["N", "4c", 0, 0.6985, 0.25]], "relaxed_in": "r²SCAN", "starting_structure": "a calculated one, made by putting other elements into a structure from the Materials Project or the Crystallography Open Database and relaxing it with the learned potential PET-OMat"}, "ground_state": {"method": "r²SCAN", "program": "our DFT code", "energy_above_hull_meV_per_atom": 13, "magnetic_order": "none"}, "run_times": {"this_property": ["Our DFT code, r²SCAN single point with Bader charges (8 atoms, 560 k-points): 20 s on 4 vCPUs (AMD EPYC)."]}}